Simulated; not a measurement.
{"formula": "Ba4BiAsBr2", "space_group": "P2/m", "property": "orbital make-up of the electronic states", "method": {"name": "r²SCAN+rVV10, with Löwdin's projections of the states", "program": "our DFT code", "known_error": "In our tests on 61 crystals, our DFT code and VASP agreed within 0.05 eV on a centre and 1 point on a share nine times in ten, but another choice of orbitals often changes a share by 10 to 60% of itself, and typically moves a centre by 0.1 eV, or by 0.3 for an early metal's d and 0.7 for a metal's p."}, "notes": ["Our DFT code projects the states on free atoms' orbitals, made orthogonal by Löwdin's method, and our own script averages over energy, so counts and shares are approximate.", "A shell's centre is the mean energy of the middle 80% of its filled states, over all its element's atoms, and its marks are the means around their 10% and 90% points. Its count includes its share of the bonds, so a formally empty shell has one too.", "Energies are from the valence-band top, and states are counted down to −17 eV. A shell may have gaps between its marks, so its centre is a mean and needn't be a level. Weight in a distant band can pull a mark far out, and the centre too.", "The shares of the highest filled and the lowest empty state are means over any states that are degenerate with them. Those within 0.3 eV can differ, since a flatter band nearby can outweigh that state.", "The rest of the states lies in shells that aren't named, such as most elements' outer s, or in no orbital, as between the atoms. Most metals' empty p shells aren't projected on, so their neighbours' counts and shares take in part of that weight.", "The empty d shell of Ba is projected on for the shares, and not for the counts.", "The d shell of Ba is wide enough to take in part of the neighbours' states, so its weight in the filled states can be too high.", "These states are calculated without spin–orbit coupling, which would split Ba 5p, Bi 6p and Br 4p, and could mix or swap the make-up of the band edges.", "The remaining notes are on the crystal's structure and ground state.", "The ground state's two gaps alone don't show whether spin–orbit coupling has inverted the bands.", "Without spin–orbit coupling, the gap in r²SCAN+rVV10 of a compound of Pb, Bi or Po can be far wider than the real one, as it is in PbTe and Bi₂Te₃.", "With spin–orbit coupling a gap in r²SCAN+rVV10 is usually too narrow, unless the bands are inverted, so it needn't be nearer the real one than the gap without."], "structure": {"cell": {"a": 8.231, "b": 4.901, "c": 8.514, "beta": 110.2}, "sites": [["Ba", "2m", 0.2268, 0, 0.7321], ["Ba", "2n", 0.2318, 0.5, 0.2563], ["Bi", "1a", 0, 0, 0], ["As", "1f", 0, 0.5, 0.5], ["Br", "1e", 0.5, 0.5, 0], ["Br", "1g", 0.5, 0, 0.5]], "relaxed_in": "r²SCAN+rVV10", "starting_structure": "a calculated one from the Alexandria database"}, "values": {"filled_shells": {"Ba 5p": {"electrons_per_atom": 6.0, "centre_eV": -13.45, "lower_mark_eV": -13.7, "upper_mark_eV": -13.3}, "Bi 6s": {"electrons_per_atom": 1.8, "centre_eV": -9.09, "lower_mark_eV": -10.2, "upper_mark_eV": -9.0}, "Bi 6p": {"electrons_per_atom": 5.0, "centre_eV": -0.59, "lower_mark_eV": -1.4, "upper_mark_eV": -0.2}, "As 4s": {"electrons_per_atom": 1.8, "centre_eV": -8.72, "lower_mark_eV": -9.6, "upper_mark_eV": -8.7}, "As 4p": {"electrons_per_atom": 5.0, "centre_eV": -0.78, "lower_mark_eV": -1.2, "upper_mark_eV": -0.4}, "Br 4p": {"electrons_per_atom": 5.8, "centre_eV": -4.57, "lower_mark_eV": -4.9, "upper_mark_eV": -4.2}}, "shares_within_0.3_eV_of_the_valence_band_top_percent": {"Bi 6p": 57, "Ba 5d": 32, "As 4p": 7, "Br 4p": 1, "the rest": 3}, "shares_within_0.3_eV_of_the_conduction_band_bottom_percent": {"Ba 5d": 93, "Bi 6p": 1, "As 4p": 1, "Br 4p": 1, "the rest": 4}, "shares_of_the_highest_filled_state_percent": {"Bi 6p": 68, "Ba 5d": 27, "Br 4p": 3, "the rest": 2}, "shares_of_the_lowest_empty_state_percent": {"Ba 5d": 97, "the rest": 3}}, "ground_state": {"method": "r²SCAN+rVV10", "program": "our DFT code", "energy_above_hull_meV_per_atom": 38, "magnetic_order": "none"}, "notes_on_the_results": {"notes": ["The highest energy at which Ba 5p holds most of the states is −13.26 eV, and the next band begins 4.10 eV above that."]}, "run_times": {"this_property": ["Our DFT code, r²SCAN+rVV10 single point with density of states, 2 runs (8 atoms, 96 k-points, 588-point k-mesh for the density of states): 18 to 33 s each on 16 vCPUs.", "Of these, the runs added for the analysis of the shells (methods run: r²SCAN+rVV10) used 4.8 vCPU-minutes.", "Of these, the runs added for the analysis of the band edges (methods run: r²SCAN+rVV10) used 8.8 vCPU-minutes.", "A calculation may also rest on runs that weren't added for it."]}}